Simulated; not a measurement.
{"formula": "NaSrBiBr6", "space_group": "P-31c", "property": "Bader charges", "method": {"name": "r²SCAN+rVV10, with Bader's analysis of the density", "program": "our DFT code", "known_error": "In our tests on over 100 crystals, our DFT code's and VASP's mean charges of an element differed by 0.01 e in the median, and by about 0.3 e at most, in perchlorates, where our DFT code's match a calculation with all the electrons."}, "notes": ["A Bader charge is not an oxidation state: in a salt it's usually smaller, and in an alloy it also counts how the atoms share the space.", "Our own script averages the atoms' charges, and gives any maximum of the density on a bond between two like atoms of a non-metal or metalloid to those atoms.", "The values leave out spin–orbit coupling.", "The remaining notes are on the crystal's structure and ground state.", "Without spin–orbit coupling, the gap in r²SCAN+rVV10 of a compound of Pb, Bi or Po can be far wider than the real one, as it is in PbTe and Bi₂Te₃.", "With spin–orbit coupling a gap in r²SCAN+rVV10 is usually too narrow, so it needn't be nearer the real one than the gap without."], "values": {"mean_charges_e": {"Na": 0.89, "Sr": 1.59, "Bi": 1.54, "Br": -0.67}, "mean_basin_volumes_Å3": {"Na": 10.1, "Sr": 19.5, "Bi": 21.9, "Br": 42.0}}, "structure": {"cell": {"a": 7.451, "c": 12.749}, "sites": [["Na", "2b", 0, 0, 0], ["Sr", "2c", "1/3", "2/3", 0.25], ["Bi", "2d", "2/3", "1/3", 0.25], ["Br", "12i", 0.0171, 0.3501, 0.6216]], "relaxed_in": "r²SCAN+rVV10", "starting_structure": "a calculated one from the Alexandria database"}, "ground_state": {"method": "r²SCAN+rVV10", "program": "our DFT code", "energy_above_hull_meV_per_atom": 31, "magnetic_order": "none"}, "run_times": {"this_property": ["Our DFT code, r²SCAN+rVV10 single point with Bader charges (18 atoms, 75 k-points): 17 s on 16 vCPUs (Intel Xeon)."]}}